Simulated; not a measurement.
{"formula": "VZn15", "space_group": "P-6m2", "property": "magnetic moments under pressure", "method": {"name": "r²SCAN, from cells of slightly less and more volume with the shape and atoms relaxed, at 0 K", "program": "dft", "known_error": "In our tests of r²SCAN on three strongly magnetic metals, the net moment's fall with pressure was within 12% of the measured one in two of them, but three times too small in YFe₂, and in 29 crystals whose d ln m/d ln V was 1 or more, another meta-GGA found no magnetic order in half, and typically differed by a factor of two in the rest."}, "notes": ["The remaining notes are on the crystal's structure and ground state.", "r²SCAN can give a metal moments that are too large, or that the real one lacks, and can choose the wrong order."], "caution": "The crystal's structure or ground state is in some doubt; see the notes after the results.", "structure": {"cell": {"a": 5.522, "c": 8.606}, "sites": [["V", "1a", 0, 0, 0], ["Zn", "1b", 0, 0, 0.5], ["Zn", "2h", "1/3", "2/3", 0.2502], ["Zn", "3j", 0.5016, 0.4984, 0], ["Zn", "3k", 0.4996, 0.5004, 0.5], ["Zn", "6n", 0.8341, 0.1659, 0.2516]], "relaxed_in": "r²SCAN", "starting_structure": "a calculated one from the Alexandria database"}, "values": {"log_moment_slope_with_log_volume": 0.82, "hydrostatic_bulk_modulus_GPa": 94.5}, "ground_state": {"method": "r²SCAN", "program": "dft", "energy_above_hull_meV_per_atom": 21, "magnetic_order": "antiferromagnetic"}, "notes_on_the_results": {"notes": ["With 2% less and more volume (steps of 0.02 in ln V), and the shape and atoms relaxed, in the same magnetic order, the pressure changes by +1.99 and −1.79 GPa, which is a bulk modulus of 94.5 GPa. Each 1% of volume changes a by 0.37% and c by 0.26%.", "The integral of the spin density's size, which is 0.22 μB per atom, changes by −1.67% when squeezed and by +1.60% when stretched, so d ln m/d ln V is 0.82.", "The remaining notes are on the crystal's structure and ground state.", "A non-collinear magnetic order, of which none was calculated, is likely to be lower.", "In its magnetic order, a distortion strains the crystal by up to 0.5% and shifts atoms by up to 0.02 Å, which is averaged out in the structure that is given."]}, "run_times": {"this_property": ["r²SCAN relaxation in a fixed cell, 6 runs (32 atoms, 225 k-points, spin-polarised): from 4.8 min to 9.6 min (both of those: 3 steps) on 16 vCPUs, summing to 43 min."]}}